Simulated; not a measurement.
{"formula": "SrPd3O4", "space_group": "Pm-3n", "property": "surface energy and work function", "of": {"face": "(1 1 1)", "terminations": ["Sr, with Pd3O4 at 0.84 Å beneath it as cut", "Pd3O4, with Sr at 0.84 Å beneath it as cut"]}, "method": {"name": "r²SCAN on a slab", "program": "dft", "known_error": "In our r²SCAN tests, work functions were 0.2 eV too low on average and up to 0.7 (37 faces of 16 crystals), and five elements' mean surface energies within 21% of measurement; compounds' are untested."}, "notes": ["The surface stress is rough: in our test on one face of a metal, it went from 0.8 to 1.9 N/m with the mesh and the thickness.", "The cut breaks 10.1 Pd–O (2.07 Å), 10.1 Sr–O (2.53 Å) and 5.1 Pd–Pd (2.92 Å) bonds per nm², for the two new faces together.", "The slab's two sides differ, so its energy and stress are their means, and any pair of numbers is in the order of the terminations.", "The slab is bare and stoichiometric. A learned potential (PET-OMat) chose its cut and starting positions, from which r²SCAN relaxed it, with its middle held. A reconstruction may have been missed, and no other thickness was tried."], "caution": "The crystal's structure or ground state is in some doubt; see the notes after the results.", "values": {"mean_surface_energy_J_per_m2": 1.49, "work_function_eV": [2.89, 5.05], "mean_tensile_surface_stress_averaged_over_directions_N_per_m": 0.9, "outer_atoms_move_out_from_slab_middle_A": [{"Sr": -0.1}, {"O": {"least": -0.13, "greatest": -0.03}, "Pd": -0.21}]}, "structure": {"cell": {"a": 5.844}, "sites": [["Sr", "2a", 0, 0, 0], ["Pd", "6c", 0.25, 0, 0.5], ["O", "8e", 0.25, 0.25, 0.25]], "relaxed_in": "r²SCAN", "starting_structure": "a measured one from the Crystallography Open Database", "slab": {"atoms": 64, "thickness_A": 13.5, "surface_cell": {"a": 8.27, "b": 8.27, "gamma": 60.0}}}, "ground_state": {"method": "r²SCAN", "program": "dft", "energy_above_hull_meV_per_atom": 0, "magnetic_order": "none"}, "notes_on_the_results": {"notes": ["The remaining notes are on the crystal's structure and ground state.", "The ground state's bands, in r²SCAN, touch or overlap only slightly, and that functional can close a real gap."]}, "run_times": {"this_property": ["The learned potential PET-OMat, first guess at the structure, which DFT may not use (16 atoms): 8 s on 4 vCPUs (AMD EPYC).", "The learned potential PET-OMat, screening and relaxations of candidate slabs, 4 runs (at most 112 atoms): from 30 s (1 face) to 3.9 min (7 faces) on 16 vCPUs, summing to 6.9 min.", "r²SCAN relaxation in a fixed cell, 4 runs (cell with vacuum): from 42 s (48 atoms, 35 k-points, 4 steps) to 66 s (64 atoms, 25 k-points, 5 steps) on 16 vCPUs (AMD EPYC), summing to 3.7 min.", "r²SCAN single point, 6 runs: from 28 s (32 atoms, 588 k-points) to 77 s (64 atoms, 49 k-points, cell with vacuum) on 16 vCPUs (AMD EPYC), summing to 5.4 min.", "r²SCAN single point (16 atoms, 980 k-points): 98 s on 4 vCPUs (AMD EPYC).", "Together these used 4.4 vCPU-hours.", "These runs were for 4 cuts of its faces together."]}}